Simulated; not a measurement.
{"formula": "NaAgBr4", "space_group": "P2_1/c", "property": "relaxed structure and formation energy", "method": {"name": "r²SCAN+rVV10", "program": "dft", "known_error": "On layered crystals in our tests, it missed measured formation enthalpies by 0.08 eV per atom and volumes by 1.9% on average. Its competing phases and elements may have used any of our builds. Put on one zero, their energies agreed within 0.13 meV per atom in nine of ten, but about one magnetic run in fifty ended in another state."}, "notes": ["A learned potential took the relaxation's first steps, and DFT finished it. No distortion of lower symmetry was looked for, except any that an order of spins or orbitals brings, so the crystal may be unstable against one.", "The hull is built from a list of measured and predicted phases of these elements, in the same method. Most of those were relaxed by a learned potential and then loosely by DFT, which in a few left the potential's cell as it was.", "In our tests the cohesive energies of 22 transition metals missed by 0.4 eV per atom on average, and a compound carries its elements' errors in proportion.", "A label such as Br1 counts that element's sites, in the structure's order.", "The formation energy is relative to bcc Na, fcc Ag and solid Br₂.", "Our list of phases has no other structure of this formula, so none was compared."], "caution": "Some of these results are doubtful; see the notes after them.", "structure": {"cell": {"a": 6.949, "b": 4.197, "c": 13.723, "beta": 122.75}, "sites": [["Na", "2a", 0, 0, 0], ["Ag", "2d", 0.5, 0, 0.5], ["Br", "4e", 0.0768, -0.0047, 0.378], ["Br", "4e", 0.4948, 0.6461, 0.6447]], "relaxed_in": "r²SCAN+rVV10", "before_relaxation": {"source": "a calculated one from the Alexandria database", "space_group": "P2_1/c", "cell": {"a": 7.111, "b": 4.459, "c": 13.746, "beta": 120.18}, "sites": [["Na", "2a", 0, 0, 0], ["Ag", "2d", 0.5, 0, 0.5], ["Br", "4e", 0.094, 0.0004, 0.3845], ["Br", "4e", 0.4825, 0.6689, 0.644]]}}, "values": {"formation_energy_eV_per_atom": -0.712, "energy_above_hull_meV_per_atom": 42, "cohesive_energy_eV_per_atom": 2.42, "band_gap_eV": 0.55, "gap_is_direct": true, "least_direct_gap_eV": 0.55, "density_g_per_cm3": 4.44, "volume_Å3_per_atom": 28.05, "magnetic_order": "none", "dimensions_of_bonding": 2, "is_polar": false, "nearest_neighbours_Å": {"Ag–Br": 2.47, "Na–Br": 2.89}, "neighbours": {"Na": "6 Br (2 at 2.89, 2 at 2.92 and 2 at 2.96 Å) [NaBr₆ octahedron, angles 74 to 106°]", "Ag": "6 Br (2 at 2.47, 2 at 2.50 and 2 at 3.37 Å) [AgBr₄ square]", "Br1": "1 Ag at 2.47 Å and 2 Na at 2.89 and 2.92 Å", "Br2": "2 Ag at 2.50 and 3.37 Å and 1 Na at 2.96 Å"}, "lowest_mixture_of_other_formulas": [{"formula": "Ag3Br4", "space_group": "C2/m", "share_of_atoms": 0.389, "formation_energy_eV_per_atom": -0.397, "structure_is_by_analogy": true}, {"formula": "NaBr", "space_group": "Fm-3m", "share_of_atoms": 0.333, "formation_energy_eV_per_atom": -1.8, "structure_is_from": "the Materials Project"}, {"formula": "Br2", "share_of_atoms": 0.278}], "energy_above_that_mixture_meV_per_atom": 42}, "notes_on_the_results": {"notes": ["With a gap as narrow as this crystal's, r²SCAN+rVV10 can put the wrong valley lowest, as it does in Ge.", "Through its 6 Br, Na shares edges with 2 Na and 4 Ag. Through its 6 Br, Ag shares edges with 4 Na and 2 Ag.", "The strongest bonds, judged by their lengths, form layers, and the shortest contact between those is Br–Br at 3.54 Å.", "No lower state came from starting with parallel or opposed spins.", "The band gap is direct, at the zone-boundary point k = (0.5, 0, −1). The valence bands are as high at a point near k = (0.5, 0.07, −1), to within 0.01 eV. Here k is in the reciprocal axes of the conventional cell.", "At its size, the gap in r²SCAN+rVV10 is typically 20 to 40% too narrow, by our tests, and can be under half the real one."]}, "run_times": {"relaxation_and_ground_state": ["The learned potential PET-MAD, first guess at the structure, which DFT may not use (12 atoms): 18 s on 4 vCPUs (AMD EPYC).", "r²SCAN+rVV10 single point, 3 runs (12 atoms): from 8 s (36 k-points, light settings) to 22 s (24 k-points, spin-polarised) on 4 vCPUs (Intel Xeon), summing to 41 s.", "r²SCAN+rVV10 single point, 2 runs: 5 s (24 atoms, 18 k-points, spin-polarised, light settings) and 8 s (12 atoms, 144 k-points) on 16 vCPUs.", "r²SCAN+rVV10 relaxation, 2 runs (12 atoms): 12 s (126 k-points, 2 steps) and 17 s (60 k-points, 7 steps) on 16 vCPUs (Intel Xeon).", "r²SCAN+rVV10 single point with band energies, 2 runs (12 atoms, 72 k-points): 8 s (bands at 22 k-points) and 17 s (bands at 129 k-points) on 16 vCPUs (Intel Xeon).", "Together these used 22 vCPU-minutes."]}}